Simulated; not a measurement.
{"formula": "Y2Cu4Ga3Ge", "space_group": "P-4m2", "property": "orbital make-up of the electronic states", "method": {"name": "r²SCAN, with Löwdin's projections of the states", "program": "our DFT code", "known_error": "In our tests on 61 crystals, our DFT code and VASP agreed within 0.05 eV on a centre and 1 point on a share nine times in ten, but another choice of orbitals often changes a share by 10 to 60% of itself, and typically moves a centre by 0.1 eV, or by 0.3 for an early metal's d and 0.7 for a metal's p."}, "notes": ["Our DFT code projects the states on free atoms' orbitals, made orthogonal by Löwdin's method, and our own script averages over energy, so counts and shares are approximate.", "A shell's centre is the mean energy of the middle 80% of its filled states, over all its element's atoms, and its marks are the means around their 10% and 90% points. Its count includes its share of the bonds, so a formally empty shell has one too.", "Energies are from the Fermi level, and states are counted down to −12 eV, or −17 for Y 4d, Ga 4s, Ga 4p, Ge 4s and Ge 4p. A shell may have gaps between its marks, so its centre is a mean and needn't be a level. Weight in a distant band can pull a mark far out, and the centre too.", "Densities of states are of both spins, and are converged to about 5%, except beside narrow peaks and in dips. Those at the Fermi level are averaged over about 0.1 eV, so beside a steep edge they take in its tail.", "The rest of the states lies in shells that aren't named, such as most elements' outer s, or in no orbital, as between the atoms. Most metals' empty p shells aren't projected on, so their neighbours' counts and shares take in part of that weight.", "The d shell of Y is wide enough to take in part of the neighbours' states, so its weight in the filled states and at the Fermi level can be too high."], "values": {"filled_shells": {"Y 4d": {"electrons_per_atom": 2.1, "centre_eV": -2.41, "lower_mark_eV": -7.0, "upper_mark_eV": -0.3}, "Cu 3d": {"electrons_per_atom": 9.7, "centre_eV": -3.51, "lower_mark_eV": -4.4, "upper_mark_eV": -2.5}, "Ga 4s": {"electrons_per_atom": 1.3, "centre_eV": -6.71, "lower_mark_eV": -9.0, "upper_mark_eV": -2.0}, "Ga 4p": {"electrons_per_atom": 2.6, "centre_eV": -2.82, "lower_mark_eV": -6.5, "upper_mark_eV": -0.5}, "Ge 4s": {"electrons_per_atom": 1.4, "centre_eV": -9.02, "lower_mark_eV": -11.2, "upper_mark_eV": -3.1}, "Ge 4p": {"electrons_per_atom": 3.1, "centre_eV": -3.66, "lower_mark_eV": -7.4, "upper_mark_eV": -1.0}}, "states_at_the_fermi_level_per_eV_per_atom": 0.4, "mean_states_per_eV_per_atom_in_ranges_from_the_fermi_level": {"−1.5 to 0 eV": 0.47, "−0.3 to 0 eV": 0.44, "0 to 0.3 eV": 0.39, "0 to 1.5 eV": 0.31}, "shares_at_the_fermi_level_percent": {"Y 4d": 37, "Ga 4p": 32, "Cu 3d": 12, "Ge 4p": 6, "Ga 4s": 4, "Ge 4s": 1, "the rest": 8}, "states_at_the_fermi_level_per_eV_per_atom_of_its_element": {"Y 4d": 0.74, "Cu 3d": 0.12, "Ga 4s": 0.049, "Ga 4p": 0.42, "Ge 4s": 0.043, "Ge 4p": 0.24}}, "structure": {"cell": {"a": 4.099, "c": 9.998}, "sites": [["Y", "2g", 0, 0.5, 0.2462], ["Cu", "1a", 0, 0, 0], ["Cu", "1b", 0.5, 0.5, 0], ["Cu", "2g", 0, 0.5, 0.6338], ["Ga", "1c", 0.5, 0.5, 0.5], ["Ga", "2g", 0, 0.5, 0.8711], ["Ge", "1d", 0, 0, 0.5]], "relaxed_in": "r²SCAN", "starting_structure": "a calculated one from the Alexandria database"}, "ground_state": {"method": "r²SCAN", "program": "our DFT code", "energy_above_hull_meV_per_atom": 52, "magnetic_order": "none"}, "notes_on_the_results": {"notes": ["Within 1.5 eV of the Fermi level the density of states, per eV and atom and averaged over about 0.1 eV, is highest (0.51) at −1.00 eV. Within 1.5 eV of the Fermi level it is lowest (0.20) at +1.25 eV."]}, "run_times": {"this_property": ["Our DFT code, r²SCAN single point with density of states (10 atoms, 324 k-points, 1,792-point k-mesh for the density of states): 37 s on 16 vCPUs (AMD EPYC)."]}}